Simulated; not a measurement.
{"formula": "MgFeRh14", "space_group": "P4/mmm", "property": "magnetic ground state among collinear orders", "method": {"name": "r²SCAN", "program": "dft", "known_error": "On metals of V to Ni other than oxides and halides in our tests, it told rightly whether a magnet has a net moment or is an antiferromagnet in 82 of 96, made strong magnets' net moments 14% too large on average, and gave moments to 13 of 22 that have no magnetic order. Its competing phases and elements may have used any of our builds. Put on one zero, their energies agreed within 0.13 meV per atom in nine of ten, but about one magnetic run in fifty ended in another state."}, "notes": ["The moments are spins alone, and a site's is that within a sphere whose radius is about 0.4 of its atom's shortest bond.", "A label such as Rh5 counts that element's sites, in the structure's order.", "r²SCAN puts the magnetic metals Cr, Fe and Co too low in energy beside many of their compounds, so one that has been made can seem unstable, most of all where that element is among its competing phases.", "Plain r²SCAN's moments in the antiferromagnetic metals that we tested were about right where the measured ones are large, but 1 to 2 μB too high where those are about 2 μB or less. Plain r²SCAN also gives moments, small or large, to many metals that have no magnetic order."], "caution": "Some of these results are doubtful; see the notes after them.", "structure": {"cell": {"a": 5.37, "c": 7.642}, "sites": [["Mg", "1a", 0, 0, 0], ["Fe", "1c", 0.5, 0.5, 0], ["Rh", "1b", 0, 0, 0.5], ["Rh", "1d", 0.5, 0.5, 0.5], ["Rh", "2e", 0, 0.5, 0.5], ["Rh", "2f", 0, 0.5, 0], ["Rh", "8r", 0.2524, 0.2524, 0.2529]], "relaxed_in": "r²SCAN", "starting_structure": "a calculated one from the Alexandria database"}, "values": {"magnetic_order": "antiferromagnetic", "kind_of_order_is_decided_in_this_method": true, "net_moment_μB_per_formula_unit": 0.0, "site_moments_μB": {"Fe": [3.41, -3.41], "Rh5": [0.07, -0.07]}, "list_of_orders": [{"order": "the ground state's order (spins opposed in all of the Fe–Fe pairs at 5.37 Å and none at 7.63 Å)", "energy_meV_per_magnetic_atom": -61}, {"order": "spins opposed in all of the Fe–Fe pairs at 5.37 Å and all at 7.63 Å", "energy_meV_per_magnetic_atom": -34}, {"order": "spins opposed in half of the Fe–Fe pairs at 5.37 Å and all at 7.63 Å", "energy_meV_per_magnetic_atom": -16.9}, {"order": "spins opposed in half of the Fe–Fe pairs at 5.37 Å and none at 7.63 Å", "energy_meV_per_magnetic_atom": -12.1}, {"order": "parallel spins", "energy_meV_per_magnetic_atom": 0}]}, "ground_state": {"method": "r²SCAN", "program": "dft", "energy_above_hull_meV_per_atom": 30}, "notes_on_the_results": {"notes": ["By their coarse meshes of k-points, the list's energies can be several meV off.", "Spins are opposed in all of the Fe–Fe pairs at 5.37 Å and in none at 7.59 Å. The spins form alternating (110) layers, 3.8 Å apart.", "This is the lowest state found from seven collinear starts. The list's distances and energies, per Fe, are from rougher runs with fewer k-points, on the structure relaxed from parallel spins. With the two compared states relaxed and with the full k-points, this state lies 65 meV per Fe below parallel spins. The list leaves out further states, from +0.1 up."]}}